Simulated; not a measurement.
{"formula": "LaMgPt", "space_group": "P-62m", "property": "plasma frequency and Fermi velocity", "method": {"name": "r²SCAN", "program": "The DFT code and BoltzTraP2 26.3.1", "known_error": "In our tests on 28 metals, its plasma frequencies missed the measured ones by 13% in the median and were mostly too high, most of all in the magnets Fe and FeSn, at 1.7 and 2.6 times the measured."}, "notes": ["BoltzTraP2 interpolated the bands from 228 irreducible k-points. The sums over the Fermi surface are at 300 K, without spin–orbit coupling. The plasma frequency is Drude's, unscreened. All electrons are taken to have one mean free path λ, which isn't calculated. Correlations that make electrons heavier are left out."], "structure": {"cell": {"a": 7.653, "c": 4.175}, "sites": [["La", "3f", 0.4162, 0, 0], ["Mg", "3g", 0.7664, 0, 0.5], ["Pt", "1a", 0, 0, 0], ["Pt", "2d", "1/3", "2/3", 0.5]], "relaxed_in": "r²SCAN", "starting_structure": "a calculated one from the Open Quantum Materials Database"}, "values": {"plasma_frequency_eV": 3.21, "rms_fermi_velocity_1e5_m_per_s": 3.4, "resistivity_times_mean_free_path_1e-16_ohm_m2": 17.8, "lowest_plasma_frequency_eV": 2.81, "highest_plasma_frequency_eV": 3.89, "resistivity_times_mean_free_path_along_best_axis_1e-16_ohm_m2": 12.2, "resistivity_times_mean_free_path_along_worst_axis_1e-16_ohm_m2": 23.2}, "ground_state": {"method": "r²SCAN", "program": "dft", "energy_above_hull_meV_per_atom": 0, "magnetic_order": "none"}, "notes_on_the_results": {"notes": ["The plasma frequency is 2.81 eV in the ab plane and 3.89 along c, with a root mean square of 3.21. On their own k-mesh, these sums have 0.80 states per eV and atom at the Fermi level.", "The resistivity times λ is 23.2 × 10⁻¹⁶ Ω m² in the ab plane and 12.2 along c, with a harmonic mean of 17.8."]}, "run_times": {"this_property": ["r²SCAN single point with band energies (9 atoms, 250 k-points, bands at 42 k-points): 25 s on 4 vCPUs (AMD EPYC).", "r²SCAN single point with band energies, 4 runs (9 atoms, 250 k-points): from 12 s (bands at 108 k-points) to 30 s (bands at 320 k-points) on 16 vCPUs (AMD EPYC), summing to 91 s.", "BoltzTraP2, band interpolation and Boltzmann transport, 3 runs (9 atoms, 7 bands): from 4 s (42 irreducible k-points) to 5 s (228 irreducible k-points) on 4 vCPUs (AMD EPYC), summing to 13 s.", "Together these used 27 vCPU-minutes."]}}